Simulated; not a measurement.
{"material": "amorphous SiO₂/largely crystalline HfO₂ with an oxide layer of 50% Cs and 50% Hg", "family": "dipole layers between amorphous silica and largely crystalline hafnia", "design": {"dopant": "Hg", "codopant": "Cs", "share": 50}, "added_cations_1e14_per_cm2": {"Cs": 3.63, "Hg": 3.63}, "method": "Learned potentials made this structure. NEP89 quenched the two films, and PET-MAD relaxed them, and then, with every mass set to 25 u, melted the middle of the stack at 5000 K, held it at 3200 K for 4.5 ps, cooled it to 1400 K in 9 ps and then to 100 K, and relaxed it. r²SCAN at 500 eV (PAW, Γ point, dipole correction) then relaxed it for up to 12 steps, towards 0.12 eV/Å. Atoms tagged 0 stayed where the potentials put them, and those tagged 2 moved as one body. The undoped stacks' and crystalline oxides' values were calculated beforehand in the DFT code, with the same PAW files. A threshold shift is the vacuum step of a blank, which is the same stack with a layer of HfO₂, less this stack's.", "check_against_measurements": "This method missed its check: for six elements, differences between mean shifts were 0.32 V off, where 0.25 was allowed and predicting no change gives 0.44. That supports a large change's direction, and not its size. The other quantities are unchecked. No measured shift was compared for Cs. No measured shift was compared for Hg.", "limits": "There is no silicon channel, gate metal or fixed charge, and the layer was put at the interface by hand. The potentials have no explicit long-range electrostatics. PET-MAD's energies favour large dipoles more than r²SCAN's do, so it probably exaggerates differences between layers. The slab's free faces can set its gap. The melt's height is fixed by an assumed volume for each oxide, which the added thickness mostly repeats.", "note": "This is one small glass. Its step scatters from glass to glass by 0.6 to 1.2 V, depending on the layer, so only the mean of many is a prediction. A state's shares are as the DFT code divides it among the atoms, and another division would give other shares.", "zero_of_the_shifts": "The blank only adds HfO₂ to HfO₂, which should shift nothing, yet its vacuum step lies 0.26 ± 0.05 V from that of the stack with no layer, for an unknown cause. So the zero of these shifts is unsure by about that much, and those from the blank were mostly more negative than the measured ones.", "threshold_shift_of_all_cells_V": {"mean": -1.656, "standard_error": 0.107, "cells": 99, "mean_from_the_stack_with_no_layer": -1.392}, "r2SCAN": {"vacuum_step_hafnia_less_silica_eV": 1.135, "slab_gap_eV": 1.193, "highest_filled_state_shares": {"Si": 0.0, "O": 0.94, "Hf": 0.03, "Hg": 0.01, "Cs": 0.03}, "lowest_empty_state_shares": {"Si": 0.03, "O": 0.36, "Hf": 0.02, "Hg": 0.56, "Cs": 0.03}, "threshold_shift_V": -2.296, "largest_force_left_eV_per_angstrom": 0.094, "dopants": {"Cs": {"effective_coordination_number": 4.31, "oxygen_bond_angstrom": 2.91, "share_of_its_oxygens_on_Si": 0.29, "share_of_its_oxygens_on_Hf": 0.57}, "Hg": {"effective_coordination_number": 1.97, "oxygen_bond_angstrom": 2.117, "share_of_its_oxygens_on_Si": 0.33, "share_of_its_oxygens_on_Hf": 0.5}}, "Si_O_Si_bridges": 47, "oxygens_on_one_Si": 2, "O_O_bonds": 1}, "structure_from_the_learned_potentials": {"cell_angstrom": [10.5, 10.5, 30.0], "elements": "Si Si O O Si O Si O Si Si O O O O O O Si O O Si O O Si O O O O O Si O O O O Si O O Si Si O O Si O Si Si O O Si Si O O O O O O Si O O O O O O O Si O O Si O Si Si O O Si O O O O O O Hf O Hf O O O Hf O O O O O O O Hf O O Hf O O O Hf O Hf Hf Hf Hf O Hf O Hf Hf O Hf O O O O O Hf O O Hf Hf O O Hf Hf O O O O O O O O O Hf Hf O O O Hf O Hf Hf Hg O O O Cs Hg O Hg Cs Cs O Hg Cs O", "tags": "01010000111000011101111001001111111001100001110001010110001110011110111022211112211121111122122211112122122121122121211221212111121112221121111211111111111111", "positions_angstrom": [[4.026, 0.804, 6.117], [8.043, 3.666, 11.903], [7.85, 9.579, 5.271], [7.706, 6.632, 9.937], [6.425, 9.243, 6.028], [7.815, 1.216, 8.484], [9.622, 6.257, 5.946], [5.628, 2.714, 8.764], [4.777, 7.871, 10.82], [2.755, 2.531, 10.538], [1.253, 5.514, 11.666], [0.784, 2.546, 5.426], [5.471, 4.987, 5.477], [0.204, 5.222, 5.245], [9.85, 6.064, 7.564], [5.344, 7.672, 9.313], [6.845, 1.987, 9.537], [1.872, 10.058, 9.655], [6.724, 6.075, 7.538], [6.375, 6.436, 9.034], [10.388, 4.394, 9.71], [3.623, 3.861, 10.219], [0.435, 4.166, 11.22], [9.876, 7.841, 5.599], [8.093, 5.905, 5.436], [3.699, 1.478, 11.281], [2.8, 4.302, 5.365], [1.184, 4.244, 7.438], [7.475, 6.763, 11.539], [6.114, 0.881, 10.457], [1.541, 6.295, 9.166], [2.223, 2.054, 9.116], [7.398, 2.625, 12.979], [4.729, 4.028, 9.034], [5.653, 5.153, 9.703], [3.598, 0.368, 7.65], [8.024, 10.09, 8.394], [1.86, 6.71, 10.705], [5.932, 7.268, 11.838], [4.524, 2.376, 5.96], [1.084, 0.961, 5.729], [5.212, 10.276, 5.644], [9.383, 9.387, 5.84], [8.648, 9.487, 11.362], [9.661, 3.77, 12.14], [5.512, 0.676, 12.96], [1.238, 4.073, 5.826], [2.177, 0.593, 8.439], [4.113, 4.438, 7.618], [7.326, 0.664, 14.867], [6.049, 7.687, 5.63], [3.448, 6.944, 11.016], [2.629, 0.649, 5.248], [8.02, 9.444, 9.874], [7.085, 0.998, 13.353], [6.734, 9.429, 7.63], [9.28, 9.691, 7.446], [1.032, 0.646, 7.317], [7.671, 3.078, 10.434], [1.494, 2.954, 11.463], [1.124, 8.05, 11.134], [10.432, 10.447, 5.147], [4.257, 4.004, 6.06], [7.969, 0.055, 12.351], [7.581, 5.241, 12.171], [1.196, 9.673, 11.108], [10.124, 10.068, 11.142], [0.467, 5.274, 8.458], [4.928, 0.459, 11.468], [8.482, 7.963, 12.012], [1.864, 10.305, 12.413], [6.55, 6.152, 5.943], [5.532, 9.783, 24.041], [7.998, 8.364, 22.698], [2.982, 9.907, 24.154], [9.146, 4.81, 18.361], [3.894, 4.738, 18.462], [0.246, 1.198, 22.115], [10.483, 4.755, 19.914], [0.005, 9.935, 24.197], [9.834, 1.36, 23.844], [7.919, 6.792, 16.524], [0.236, 8.224, 22.118], [4.05, 3.029, 20.411], [9.601, 4.698, 23.711], [7.964, 2.973, 16.566], [6.656, 10.118, 20.471], [9.394, 6.541, 20.166], [3.875, 8.107, 18.307], [6.725, 6.531, 20.441], [3.093, 6.564, 24.082], [8.022, 4.512, 22.527], [5.306, 1.348, 19.969], [0.597, 3.023, 23.991], [8.467, 6.39, 24.172], [6.753, 9.968, 22.471], [9.156, 8.365, 18.368], [2.67, 9.99, 16.52], [6.708, 1.176, 18.456], [2.738, 3.043, 18.894], [5.562, 1.308, 22.235], [5.226, 8.242, 19.906], [4.237, 8.246, 23.592], [1.927, 3.019, 22.465], [7.911, 6.524, 18.674], [2.75, 8.274, 22.178], [1.638, 9.97, 22.548], [0.252, 4.787, 22.058], [4.289, 1.06, 23.845], [0.017, 8.272, 19.923], [1.406, 4.755, 18.443], [9.659, 8.039, 23.749], [0.407, 6.45, 24.053], [5.453, 8.317, 21.965], [2.827, 4.812, 22.237], [9.354, 10.029, 20.323], [5.814, 1.75, 24.853], [5.338, 4.742, 20.024], [1.403, 6.514, 20.391], [8.684, 2.97, 24.553], [6.963, 6.338, 22.654], [0.054, 1.228, 19.901], [8.072, 0.88, 23.123], [1.384, 2.999, 20.435], [4.356, 4.947, 23.746], [2.732, 6.461, 18.852], [9.393, 2.941, 20.061], [6.658, 4.847, 18.457], [4.13, 6.513, 20.267], [3.513, 3.024, 23.915], [1.404, 9.98, 20.37], [5.472, 4.938, 22.094], [4.177, 10.024, 19.991], [5.585, 6.776, 24.028], [2.767, 1.156, 22.323], [1.72, 6.474, 22.484], [7.948, 10.035, 18.876], [1.399, 8.21, 18.432], [6.045, 4.303, 24.533], [6.658, 8.374, 18.5], [2.685, 9.979, 18.58], [6.567, 3.019, 20.203], [7.903, 3.069, 18.65], [6.874, 2.817, 23.613], [0.686, 0.784, 13.9], [3.973, 1.476, 18.369], [4.508, 9.418, 11.177], [9.246, 1.055, 18.235], [5.576, 8.651, 15.743], [6.036, 2.935, 15.979], [1.48, 1.305, 18.478], [9.408, 1.444, 15.756], [9.688, 4.878, 15.363], [4.453, 4.821, 13.196], [7.113, 6.112, 15.596], [3.345, 1.217, 15.823], [0.079, 8.477, 15.893], [4.137, 2.97, 15.27]]}, "structure_after_r2SCAN": {"cell_angstrom": [10.5, 10.5, 30.0], "elements": "Si Si O O Si O Si O Si Si O O O O O O Si O O Si O O Si O O O O O Si O O O O Si O O Si Si O O Si O Si Si O O Si Si O O O O O O Si O O O O O O O Si O O Si O Si Si O O Si O O O O O O Hf O Hf O O O Hf O O O O O O O Hf O O Hf O O O Hf O Hf Hf Hf Hf O Hf O Hf Hf O Hf O O O O O Hf O O Hf Hf O O Hf Hf O O O O O O O O O Hf Hf O O O Hf O Hf Hf Hg O O O Cs Hg O Hg Cs Cs O Hg Cs O", "tags": "01010000111000011101111001001111111001100001110001010110001110011110111022211112211121111122122211112122122121122121211221212111121112221121111211111111111111", "positions_angstrom": [[4.026, 0.804, 6.117], [8.053, 3.668, 11.876], [7.85, 9.579, 5.271], [7.723, 6.602, 9.93], [6.425, 9.243, 6.028], [7.815, 1.216, 8.484], [9.622, 6.257, 5.946], [5.628, 2.714, 8.764], [4.804, 7.872, 10.811], [2.787, 2.517, 10.584], [1.256, 5.516, 11.642], [0.784, 2.546, 5.426], [5.471, 4.987, 5.477], [0.204, 5.222, 5.245], [9.85, 6.064, 7.564], [5.376, 7.688, 9.3], [6.848, 1.993, 9.541], [1.906, 9.992, 9.592], [6.724, 6.075, 7.538], [6.385, 6.434, 9.042], [10.412, 4.374, 9.694], [3.61, 3.852, 10.199], [0.458, 4.158, 11.213], [9.876, 7.841, 5.599], [8.093, 5.905, 5.436], [3.752, 1.478, 11.309], [2.8, 4.302, 5.365], [1.184, 4.244, 7.438], [7.501, 6.751, 11.538], [6.139, 0.875, 10.453], [1.534, 6.308, 9.156], [2.222, 2.019, 9.167], [7.443, 2.596, 12.92], [4.727, 4.027, 9.045], [5.645, 5.161, 9.689], [3.598, 0.368, 7.65], [8.024, 10.09, 8.394], [1.897, 6.701, 10.704], [5.973, 7.294, 11.816], [4.524, 2.376, 5.96], [1.084, 0.961, 5.729], [5.212, 10.276, 5.644], [9.383, 9.387, 5.84], [8.688, 9.459, 11.316], [9.669, 3.772, 12.098], [5.62, 0.618, 12.962], [1.238, 4.073, 5.826], [2.177, 0.593, 8.439], [4.113, 4.438, 7.618], [7.503, 0.694, 14.836], [6.049, 7.687, 5.63], [3.486, 6.932, 10.979], [2.629, 0.649, 5.248], [7.996, 9.417, 9.852], [7.196, 0.985, 13.33], [6.734, 9.429, 7.63], [9.28, 9.691, 7.446], [1.032, 0.646, 7.317], [7.679, 3.105, 10.394], [1.506, 2.944, 11.471], [1.196, 8.049, 11.172], [10.432, 10.447, 5.147], [4.257, 4.004, 6.06], [8.063, 0.041, 12.312], [7.594, 5.234, 12.156], [1.226, 9.669, 11.064], [10.149, 10.018, 10.988], [0.467, 5.274, 8.458], [4.976, 0.451, 11.494], [8.541, 7.939, 11.973], [1.848, 10.376, 12.337], [6.55, 6.152, 5.943], [5.497, 10.097, 23.757], [7.962, 8.678, 22.414], [2.947, 10.22, 23.87], [9.13, 5.112, 18.083], [3.883, 5.059, 18.147], [0.213, 1.514, 21.827], [10.466, 5.065, 19.631], [-0.03, 10.248, 23.913], [9.798, 1.674, 23.56], [7.926, 7.134, 16.253], [0.196, 8.528, 21.829], [4.02, 3.343, 20.118], [9.565, 5.011, 23.427], [8.007, 3.213, 16.318], [6.612, 10.435, 20.181], [9.36, 6.855, 19.861], [3.86, 8.402, 18.017], [6.675, 6.839, 20.142], [3.058, 6.878, 23.798], [7.986, 4.826, 22.243], [5.286, 1.664, 19.667], [0.562, 3.337, 23.707], [8.431, 6.704, 23.888], [6.718, 10.282, 22.187], [9.145, 8.693, 18.086], [2.561, 10.231, 16.24], [6.719, 1.496, 18.175], [2.73, 3.354, 18.607], [5.526, 1.622, 21.951], [5.198, 8.548, 19.633], [4.201, 8.56, 23.308], [1.891, 3.333, 22.181], [7.887, 6.84, 18.357], [2.714, 8.587, 21.894], [1.603, 10.284, 22.264], [0.217, 5.098, 21.768], [4.253, 1.374, 23.561], [-0.018, 8.574, 19.645], [1.389, 5.062, 18.157], [9.624, 8.353, 23.465], [0.371, 6.763, 23.769], [5.414, 8.635, 21.68], [2.792, 5.125, 21.953], [9.322, 10.346, 20.058], [5.779, 2.064, 24.569], [5.314, 5.064, 19.738], [1.364, 6.816, 20.103], [8.649, 3.283, 24.269], [6.927, 6.652, 22.37], [0.053, 1.537, 19.63], [8.037, 1.194, 22.839], [1.355, 3.307, 20.141], [4.321, 5.261, 23.462], [2.705, 6.767, 18.583], [9.37, 3.229, 19.761], [6.639, 5.155, 18.163], [4.086, 6.82, 19.992], [3.478, 3.338, 23.631], [1.374, 10.282, 20.078], [5.444, 5.241, 21.808], [4.14, 10.346, 19.674], [5.55, 7.09, 23.744], [2.731, 1.469, 22.039], [1.685, 6.788, 22.2], [7.931, 10.336, 18.61], [1.375, 8.506, 18.154], [6.01, 4.616, 24.249], [6.645, 8.688, 18.248], [2.638, 10.253, 18.306], [6.534, 3.338, 19.923], [7.873, 3.419, 18.389], [6.839, 3.131, 23.329], [0.74, 1.041, 13.788], [3.993, 1.826, 18.031], [4.525, 9.416, 11.187], [9.287, 1.306, 17.931], [5.65, 8.97, 15.582], [6.12, 2.967, 15.719], [1.486, 1.607, 18.2], [9.585, 1.686, 15.724], [9.59, 5.186, 15.151], [4.698, 5.694, 14.194], [7.058, 6.452, 15.274], [3.374, 1.38, 15.514], [-0.016, 8.675, 15.6], [4.281, 3.044, 14.905]]}, "run_times": ["melt and quench of 2 cells with the learned potential PET-MAD, 64 runs (158 atoms): 2,548 to 8,130 s each on 4 vCPUs (AMD EPYC, Intel Xeon).", "r²SCAN relaxation, 119 runs (158 atoms): 164 to 1,508 s each on 16 vCPUs (AMD EPYC, Intel Xeon).", "HSE06 single point, 3 runs (158 atoms): 474 to 675 s each on 16 vCPUs (AMD EPYC)."]}